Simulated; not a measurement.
{"guest": "B", "face": "Ti₅Si₃(0001)", "about": "B in place of Ti, from the face inwards. That bears on whether it gathers at the face of a growing film of Ti5Si3, or is buried in it. The face was cut from the crystal with a = 7.44, c = 5.10 Å, with Si and Ti outermost. In r²SCAN+rVV10 a thinner clean slab has a lower magnetic state, which isn't used.", "method": "Plane-wave PAW DFT in VASP 6.6.1, with its usual datasets at 450 eV. rev-vdW-DF2 made the structures, from the proposals of the learned potential PET-MAD. RPBE, BEEF-vdW and r²SCAN+rVV10 are single points on those, with all lengths scaled to each one's own lattice. The face is an ideal one, in a small cell with no other defect, and energies are electronic unless they say otherwise. The slab is Ti28Si18, 12.8 Å thick with its lowest 16 atoms held, in a cell of 0.48 nm² by 26.3 Å. Its k-mesh is 3×3 for structures and 5×5 for energies, which are extrapolated from a Gaussian smearing of 0.2 eV, and have a dipole correction. The slab's runs have no spin, and each state was tested for a magnet from one start in rev-vdW-DF2. Against rev-vdW-DF2's, lengths are +1.1% in RPBE, +0.2% in BEEF-vdW, +0.0% in r²SCAN+rVV10. The guest is counted from BH3 less 3/2 H2, in the gas, and the atom that it replaces from solid Ti, which needn't be in equilibrium with this compound.", "search": "One Ti atom was replaced in each of 4 of its planes, which belong to 2 unlike sublattices. Energies are compared within each. At each site, PET-MAD relaxed 32 starts up to 1.5 Å off the site, and DFT the lowest one or two that stayed within 2.4 Å of it and left the other atoms on theirs. Any structure in which whole planes of the film had slid was set aside, even if lower, since these values are for the unfaulted film. The guest may be lower between the atoms, on top of the face, or where a neighbour has filled the site, none of which is sought here, and nor is any barrier.", "known_errors": ["Our check against measurements, mostly quoted ones, had only lone atoms in pure metals, with no halogen and only two on a lattice site. It added the interstitials' zero-point energies. For the deepest H's energy against the enthalpy of solution in the bulk, in 14 cases (H), rev-vdW-DF2 was off by a mean 0.11 eV (24% of their mean size), and by 21% in the changes between them, which met our mark. The first figure is 42% in RPBE, 52% in BEEF-vdW and 23% in r²SCAN+rVV10. For the face's state against the deepest, beside the enthalpy of segregation, in 15 cases (C, S, Si and H), rev-vdW-DF2 was off by a mean 0.29 eV (23% of their mean size), and by 56% in the changes between them, which missed our mark. The first figure is 25% in RPBE, 25% in BEEF-vdW and 30% in r²SCAN+rVV10. Those on a lattice site were off by 0.70 eV (50%) and 0.75 eV (79%), against measurements that we had marked beforehand as weak.", "In random samples, the differences between a case's states and tops moved by a mean 0.01 eV (1% of their mean size) and at most 0.10 eV, in 174 cases, with two more k-points each way in rev-vdW-DF2. Lone atoms' formation energies then moved by a mean 0.01 eV (1% of their mean size) and at most 0.14 eV, in 171 cases. The Bader charges' grid wasn't tested.", "Our DFT code, a second code with its own datasets, differed on the energies between states and tops by a mean 0.02 eV (1% of their mean size) and at most 0.14 eV, in 122 cases, and in r²SCAN+rVV10 by a mean 0.02 eV (1% of their mean size) and at most 0.15 eV, in 122 cases. It didn't repeat the formation energies.", "On lattice sites, a larger slab moved those differences in rev-vdW-DF2 by a mean 0.11 eV (13% of their mean size) and at most 0.53 eV, in 18 cases, and the formation energies by a mean 0.09 eV (5% of their mean size) and at most 0.59 eV, in 20 cases.", "Between the atoms, a larger slab moved those differences in rev-vdW-DF2 by a mean 0.08 eV (4% of their mean size) and at most 0.37 eV, in 9 cases, and the formation energies by a mean 0.05 eV (4% of their mean size) and at most 0.20 eV, in 9 cases.", "With three times the starts, on the same potential, 1 of 119 states and 1 of 15 tops were new or over 0.05 eV lower."], "sites": [{"site_under_the_outermost_atoms_Å": 0.2, "sublattice": "A", "the_guest_lies": "beside or over the vacancy, rather than in it", "formation_energy_eV": {"rev-vdW-DF2": 0.3, "RPBE": 0.72, "BEEF-vdW": 0.61, "r²SCAN+rVV10": 0.62, "range": "0.42 eV, 75% of their mean size", "signs": "agree"}, "energy_over_that_at_5.1_Å_eV": {"rev-vdW-DF2": -1.66, "RPBE": -1.56, "BEEF-vdW": -1.71, "r²SCAN+rVV10": -1.69, "range": "0.15 eV, 9% of their mean size", "signs": "agree"}, "in_rev-vdW-DF2": {"move_off_the_site_Å": 1.97, "height_over_the_clean_face's_outermost_atoms_Å": -1.2, "nearest_neighbours_Å": {"Ti": [2.17, 2.21, 2.23, 2.3, 2.43], "Si": [2.22]}, "bader_charge_e": -1.4, "largest_move_of_a_film_atom_Å": 0.78, "it_and_its_neighbours_Å": "B 0.00 0.00 -1.20; Ti -1.06 -1.61 -0.21; Ti -1.30 1.40 -0.08; Si 1.13 1.61 -0.16; Ti 0.68 1.47 -2.72; Ti 0.69 -1.66 -2.63; Ti -1.98 -0.10 -2.59"}}, {"site_under_the_outermost_atoms_Å": 1.1, "sublattice": "B", "the_guest_lies": "beside or over the vacancy, rather than in it", "formation_energy_eV": {"rev-vdW-DF2": 1.88, "RPBE": 2.2, "BEEF-vdW": 2.13, "r²SCAN+rVV10": 2.19, "range": "0.32 eV, 15% of their mean size", "signs": "agree"}, "energy_over_that_at_3.8_Å_eV": {"rev-vdW-DF2": 0.02, "RPBE": 0.04, "BEEF-vdW": 0.04, "r²SCAN+rVV10": 0.0, "range": "0.04 eV, of values near zero", "signs": "too near zero to tell"}, "in_rev-vdW-DF2": {"move_off_the_site_Å": 1.06, "height_over_the_clean_face's_outermost_atoms_Å": -0.07, "nearest_neighbours_Å": {"Si": [2.12, 2.12, 2.12]}, "bader_charge_e": -1.0, "largest_move_of_a_film_atom_Å": 0.24, "it_and_its_neighbours_Å": "B 0.00 0.00 -0.07; Si 0.74 1.99 -0.13; Si -2.09 -0.36 -0.13; Si 1.35 -1.64 -0.13"}}, {"site_under_the_outermost_atoms_Å": 3.8, "sublattice": "B", "the_guest_lies": "beside or over the vacancy, rather than in it", "formation_energy_eV": {"rev-vdW-DF2": 1.85, "RPBE": 2.16, "BEEF-vdW": 2.09, "r²SCAN+rVV10": 2.2, "range": "0.35 eV, 17% of their mean size", "signs": "agree"}, "in_rev-vdW-DF2": {"move_off_the_site_Å": 0.93, "height_over_the_clean_face's_outermost_atoms_Å": -3.83, "nearest_neighbours_Å": {"Si": [2.09, 2.16, 2.27], "Ti": [2.33, 2.47]}, "bader_charge_e": -1.19, "largest_move_of_a_film_atom_Å": 0.28, "it_and_its_neighbours_Å": "B 0.00 0.00 -3.83; Si 0.08 1.62 -5.16; Si 1.53 -1.05 -2.73; Si -1.39 1.47 -2.81; Ti 1.27 1.57 -2.67; Ti 2.07 -0.03 -5.17"}}, {"site_under_the_outermost_atoms_Å": 5.1, "sublattice": "A", "the_guest_lies": "beside or over the vacancy, rather than in it", "formation_energy_eV": {"rev-vdW-DF2": 1.96, "RPBE": 2.27, "BEEF-vdW": 2.32, "r²SCAN+rVV10": 2.32, "range": "0.36 eV, 16% of their mean size", "signs": "agree"}, "in_rev-vdW-DF2": {"move_off_the_site_Å": 2.0, "height_over_the_clean_face's_outermost_atoms_Å": -3.96, "nearest_neighbours_Å": {"Ti": [2.25, 2.25, 2.26, 2.26, 2.33]}, "bader_charge_e": -1.28, "largest_move_of_a_film_atom_Å": 0.23, "it_and_its_neighbours_Å": "B 0.00 0.00 -3.96; Ti 0.76 1.54 -2.50; Ti 0.76 -1.54 -2.50; Ti -1.14 -1.57 -5.12; Ti -1.14 1.57 -5.12; Ti -1.93 0.00 -2.66"}}], "run_times": ["rev-vdW-DF2 single points on a crystal at several volumes in VASP, 2 runs (2 to 16 atoms): 539 to 1,258 s each on 16 vCPUs (AMD EPYC, Intel Xeon).", "RPBE single points on a crystal at several volumes in VASP, 2 runs (2 to 16 atoms): 63 to 595 s each on 16 vCPUs (AMD EPYC).", "BEEF-vdW single points on a crystal at several volumes in VASP, 2 runs (2 to 16 atoms): 542 to 1,285 s each on 16 vCPUs (AMD EPYC, Intel Xeon).", "r²SCAN+rVV10 single points on a crystal at several volumes in VASP, 2 runs (2 to 16 atoms): 160 to 1,272 s each on 16 vCPUs (AMD EPYC, Intel Xeon).", "a search with the learned potential PET-MAD, 5 runs (46 atoms): 36 to 71 s each on 16 vCPUs (AMD EPYC, Intel Xeon).", "rev-vdW-DF2 relaxation of a slab in VASP, with the learned potential PET-MAD choosing the steps, 10 runs (46 atoms): 782 to 1,350 s each on 16 vCPUs (AMD EPYC, Intel Xeon).", "rev-vdW-DF2 single point on a slab in VASP, with Bader's charges by critic2, 7 runs (46 atoms): 576 to 1,185 s each on 16 vCPUs (AMD EPYC, Intel Xeon).", "RPBE, BEEF-vdW and r²SCAN+rVV10 single points on a slab in VASP, 5 runs (46 atoms): 2,367 to 4,675 s each on 16 vCPUs (AMD EPYC, Intel Xeon).", "rev-vdW-DF2 test for spin in VASP, 5 runs (46 atoms): 1,334 to 6,974 s each on 16 vCPUs (AMD EPYC, Intel Xeon).", "rev-vdW-DF2 relaxation of a molecule, and its single points in four functionals, in VASP, 2 runs (2 to 4 atoms): 132 to 462 s each on 16 vCPUs (AMD EPYC)."]}